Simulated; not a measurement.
{"formula": "CsAu", "space_group": "Pm-3m", "property": "an insulator's gap by GW with its levels iterated, and r²SCAN's screening held", "method": {"name": "evGW₀, starting from the crystal as relaxed in r²SCAN", "program": "VASP 6.6.1; our DFT code", "as_run": ["evGW₀, by VASP on top of our DFT code's G₀W₀, on the structure that r²SCAN relaxed in our DFT code, without spin–orbit coupling or phonons. The levels in G are iterated, while the orbitals and the screening stay r²SCAN's."], "by_quantity": ["band gap, least direct gap: evGW₀"], "in_general": "The quasiparticle levels are put back into the Green's function until they reproduce themselves, while the orbitals and the screening stay r²SCAN's. That suits s and p semiconductors, and fails where r²SCAN's bands are poor. Spin–orbit coupling and phonons are left out. On nine simple solids it missed measured gaps, with phonons' effect removed, by 0.1 eV on average and 0.4 at worst. Our DFT code calculates the first step and VASP the further cycles. Our own scripts extrapolate the first step in plane waves and k-points, add the cycles' change, and interpolate onto denser bands."}, "notes": ["evGW₀, by VASP on top of our DFT code's G₀W₀, on the structure that r²SCAN relaxed in our DFT code, without spin–orbit coupling or phonons. The levels in G are iterated, while the orbitals and the screening stay r²SCAN's."], "values": {"band_gap_by_evGW₀_in_eV": 2.58, "least_direct_gap_by_evGW₀_in_eV": 3.27}, "structure": {"cell": {"a": 4.274}, "sites": [["Cs", "1a", 0, 0, 0], ["Au", "1b", 0.5, 0.5, 0.5]], "relaxed_in": "r²SCAN", "starting_structure": "a measured one from the Crystallography Open Database"}, "notes_on_the_results": {"notes": ["Band gap by evGW₀: 2.58 eV, indirect, from R to X. The least direct gap is 3.27 eV, at R.", "Between the two edge states r²SCAN gives a gap of 1.32 eV, one step of GW from it gives 2.43 and evGW₀ gives 2.58.", "One step keeps only the share Z of the correction, 0.79 at the top and 0.81 at the bottom, and iterating the levels restores part of the rest.", "Convergence: the first step is our DFT code's, extrapolated in its k-mesh and basis, with a remainder that is fitted to higher cutoffs in small cells. What the cycles add to it is VASP's, on 32 k-points with the screening cut off at 100 eV. The numerical error is about ±0.08 eV, its largest part from the first step's extrapolations."], "on_the_method": {"caveats": ["The numerical error is about ±0.08 eV, its largest part from the first step's extrapolations."], "uncertainty_of_the_calculation": {"band gap": "0.08 eV"}}}, "run_times": {"this_calculation": ["Our DFT code, G₀W₀@r²SCAN quasiparticle energies with their ground state, 6 runs (2 atoms): from 3 s (2×2×2 k-mesh, 191 bands, 100 eV screening cutoff) to 3.1 min (2×2×2 k-mesh, 1,433 bands, 400 eV screening cutoff) on 4 vCPUs (AMD EPYC), summing to 5.8 min.", "Our DFT code, r²SCAN single point with band energies (2 atoms, 108 k-points, bands at 19 k-points): 2 s on 4 vCPUs (AMD EPYC)."]}}